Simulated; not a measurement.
{"formula": "Na2TcBr6", "space_group": "P2_1/c", "property": "lattice thermal conductivity", "of": {"temperature_K": 300}, "method": {"name": "the phonons' Boltzmann equation with three-phonon, four-phonon and isotope scattering but none by spins, and wave-like tunnelling between branches, on forces from r²SCAN+rVV10", "program": "The DFT code, phono3py 4.13 and FourPhonon 1.3, with our own scripts for the force constants", "known_error": "In our tests near 300 K, some in PBEsol, crystals that were too anharmonic for this method or had imaginary modes came out at 0.3 to 4 times the measured value."}, "notes": ["The crystal is taken as perfectly ordered, and any mixing of its elements on one kind of site, as in a solid solution, would usually lower the conductivity, and greatly if their masses differ widely.", "The forces are those of the antiferromagnetic state that was calculated, at 0 K. Heat that the spins carry is left out, and so is their scattering of phonons. That scattering would lower the lattice's part, above all where the spins are disordered. In our test at 300 K, MnF₂, MnO and MnTe, and NiO and Fe₂O₃ with a U, came out at 0.7 to 1.4 times their measured conductivities, but Cr₂O₃ at 3.4 times.", "An element's sites are numbered in the order in which the structure lists them.", "Tc is taken as one isotope, and the defects that radioactive decay leaves in a real crystal, which lower its conductivity, are left out.", "Wavevectors q are in the reciprocal axes of the conventional cell.", "The remaining notes are on the crystal's structure and ground state.", "Without a U, the gap in r²SCAN+rVV10 of a compound with moments on an open d shell can be several times too narrow.", "r²SCAN+rVV10 can choose the wrong magnetic order, or give one to a crystal that really has none."], "caution": "Some of these results are doubtful; see the notes after them.", "structure": {"cell": {"a": 6.794, "b": 7.207, "c": 11.917, "beta": 123.25}, "sites": [["Na", "4e", 0.2979, 0.0951, 0.7599], ["Tc", "2a", 0, 0, 0], ["Br", "4e", 0.1189, 0.025, 0.2406], ["Br", "4e", 0.2303, 0.7023, 0.0547], ["Br", "4e", 0.3586, 0.1865, 0.057]], "relaxed_in": "r²SCAN+rVV10", "starting_structure": "a calculated one from the Alexandria database"}, "values": {"conductivity_W_per_m_K": null}, "ground_state": {"method": "r²SCAN+rVV10", "program": "dft", "energy_above_hull_meV_per_atom": 0, "magnetic_order": "antiferromagnetic"}, "notes_on_the_results": {"notes": ["The conductivity isn't settled, since at 300 K the calculated widths of its phonons are on average 8.9% of their frequencies, and we trust this perturbation theory only up to 8%. Without four-phonon scattering, whose calculated rates are unsure once they are so high, the mean width would be 5.9%. The fitted force constants give no imaginary phonon.", "The solution itself came to 0.48 W/(m K), as a mean over directions. That and the figures below may be far off, and count as no values. In our tests, crystals that were too anharmonic mostly came out at 0.4 to 0.9 times their measured conductivities, but CuI at 4 times. The force constants were fitted to the forces in 78 randomly displaced supercells, with Born charges found by perturbation theory with PBEsol+U, on the crystal as relaxed in that, with a U of 3.5 eV on Tc.", "By direction, the solution came to 0.49 W/(m K) along a, 0.49 along b and 0.42 along c, and its principal values are 0.42, 0.49 and 0.53. The lowest lies 4° from c.", "The heat capacity is 1.48 MJ/(m³ K). In displacements as large as classical thermal motion's, the cubic forces are 22% of the harmonic ones. The strongest bonds set that figure, which says little of a loosely held atom. Over all the modes, most of which carry little heat, the phonons' widths are on average 8.9% of their frequencies, and would be 5.9% without four-phonon scattering. Four-phonon collisions make 24% of the scattering of those that carry the heat.", "Half of the heat is carried by phonons below 22 cm⁻¹, and nine tenths below 98, in a spectrum that reaches 262 and whose widest gap runs from 201 to 225. Half is carried by free paths of over 9.6 nm, in modes that hold 0.76% of the heat capacity. Half is carried by phonons that are faster than 1.3 km/s, and half by those that live longer than 6.7 ps. These medians follow whichever modes still carry the heat, so more scattering can raise them.", "By frequency, in steps of 25 cm⁻¹ from zero, the shares of the heat are 56, 29, 3, 2, 2, 0, 1, 0, 0 and 4%, with 2% above 250. By branch, counted from the lowest at each wavevector, the first 6 carry 26, 26, 21, 8, 2 and 1%, and the other 48 together 17%.", "These are the 8 modes with the largest shares of the heat on this mesh of 405 wavevectors, each with its number of equivalent wavevectors, its frequency, speed and lifetime, and their joint share: branch 3 at q = (0, 1/9, 0), ×2, 14 cm⁻¹, 2.6 km/s, 21 ps, 2.9%; branch 3 at q = (1/9, 0, 0), ×2, 16 cm⁻¹, 2.4 km/s, 16 ps, 2.4%; branch 3 at q = (1/9, 0, −1/5), ×2, 17 cm⁻¹, 2.6 km/s, 13 ps, 2.1%; branch 3 at q = (0, 0, 1/5), ×2, 18 cm⁻¹, 2.5 km/s, 12 ps, 2.0%; branch 3 at q = (1/9, 1/9, 0), ×4, 22 cm⁻¹, 2.4 km/s, 7.9 ps, 1.9%; branch 1 at q = (1/9, 1/9, 0), ×4, 11 cm⁻¹, 1.3 km/s, 26 ps, 1.9%; branch 2 at q = (0, 1/9, 0), ×2, 9 cm⁻¹, 1.7 km/s, 32 ps, 1.8%; branch 2 at q = (1/9, 1/9, −1/5), ×4, 13 cm⁻¹, 1.5 km/s, 21 ps, 1.8%. The modes nearest Γ also stand for the longer waves that the mesh misses, so their shares, and those of the lowest frequencies, depend on the mesh. The four-phonon rates are sampled at random, so the lifetime and share of a mode that is scattered mostly that way can be far off.", "It would be 23% higher without four-phonon scattering, the same with one isotope of each element, and the same by relaxation times, which treat every collision as resisting the flow. Tunnelling between modes gives 31% of it, or 0.15 W/(m K), which is left out of the shares of the heat above. Our own correction for the longest sound waves, which phono3py's mesh samples poorly, gives 10% of the conductivity. In grains of 100 nm, whose walls scatter every phonon, it is 0.43 W/(m K), or 90% as much. That includes 0.15 W/(m K) of tunnelling, which was calculated again with the walls' scattering added to the modes' widths. Of the heat in those grains, tunnelling aside, half is carried below 25 cm⁻¹ and nine tenths below 115, and the lowest three branches carry 68%. With tunnelling, the conductivity within such a grain is 0.44 W/(m K) along a, 0.44 along b and 0.38 along c. Tunnelling isn't calculated again for the mean values without four-phonon scattering and with one isotope of each element, but is held at 0.15 W/(m K).", "By the fitted force constants, the lowest optical mode at Γ is 25 cm⁻¹, moving the atoms mostly along a, with 73% of its kinetic energy on Br (35% on Br2 and 27% on Br3), 14% on Tc and 12% on Na; and the lowest mode of the waves that double the cell, at q = (0, 0, 1/2), is 19 cm⁻¹, moving the atoms mostly along a, with 77% of its kinetic energy on Br (29% on Br2 and 27% on Br3) and 15% on Tc. Under 40 cm⁻¹ the fit can be off by tens of cm⁻¹, and can hide a weak instability. A mode can be low because its atoms are heavy, so these shares needn't show which atom is held most loosely.", "At 300 K its phonons are strongly damped. Heat then also shifts their frequencies, which is left out, and can change the value by a third or more.", "A separate calculation of its harmonic spectrum, by frozen waves, found no imaginary mode at its own wavevectors."]}, "run_times": {"this_property": ["Drawing of randomly displaced supercells: 1 s on 4 vCPUs (AMD EPYC).", "r²SCAN+rVV10 single point, 82 runs (spin-polarised): from 18 s (72 atoms, 4 k-points) to 2.3 min (90 atoms, 12 k-points) on 16 vCPUs, summing to 71 min.", "PBEsol+U single point (18 atoms, 24 k-points, spin-polarised): 27 s on 4 vCPUs (Intel Xeon).", "PBEsol+U single point (18 atoms, 90 k-points, spin-polarised): 33 s on 16 vCPUs (Intel Xeon).", "PBEsol+U relaxation (18 atoms, 24 k-points, spin-polarised, 5 steps): 18 s on 16 vCPUs (Intel Xeon).", "PBEsol+U single point with band energies, 2 runs (18 atoms, 90 k-points, spin-polarised): 33 s (bands at 59 k-points) and 74 s (bands at 107 k-points) on 16 vCPUs (Intel Xeon).", "PBEsol+U DFPT permittivity and Born charges with their ground state (18 atoms, 36 k-points, further k-points of its own for the field's response, spin-polarised): 3.0 min on 16 vCPUs (Intel Xeon).", "phono3py and FourPhonon, phonon Boltzmann transport with three-phonon scattering and randomly sampled four-phonon processes, after a fit of force constants to given forces (18 atoms, 405 three-phonon q-points): 4.9 min on 16 vCPUs (AMD EPYC).", "Together these used 22 vCPU-hours."]}}